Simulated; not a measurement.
{"formula": "KCuVCl6", "space_group": "C2", "property": "effective masses", "method": {"name": "r²SCAN+U+rVV10 without spin–orbit coupling or phonons, as the bare bands' conductivity masses, averaged over each edge's carriers at 300 K", "program": "The DFT code and BoltzTraP2 26.3.1"}, "notes": ["A carrier's mass is the harmonic mean over directions.", "The distance to the next band is the least at one k-point, among the states within 0.1 eV of the edge.", "A density-of-states mass is that of one band with both spins which would hold as many carriers.", "The moments are held in their order, which a real crystal may have lost at 300 K. Another order, even of nearly the same energy, can halve or double a heavy mass.", "Values are capped at 50 mₑ. A heavier mass is only rough, and the interpolation's noise can make it far too light.", "These masses can depend strongly on the U, and with the same U two codes differed by a quarter in one of our tests. Real carriers in such a crystal may hop as small polarons, which are left out.", "Coordinates of k are in the reciprocal axes of the conventional cell.", "The remaining notes are on the crystal's structure and ground state.", "r²SCAN binds monovalent Cu in halides too weakly against divalent Cu and the metal, by 0.3 to 0.5 eV for each Cu atom in our tests against measurement. So it makes the real CuCl, CuBr and CuI unstable, and halides with less Cu too stable.", "r²SCAN+U+rVV10 can choose the wrong magnetic order, or give one to a crystal that really has none.", "With a U, an order of the d orbitals can distort a crystal far more than it really does."], "caution": "Some of these results are doubtful; see the notes after them.", "values": {"electron_mass_mₑ": 8.8, "electron_masses_by_direction_mₑ": {"at 8° from [101]": 5.8, "along b": 8.5, "at 9° from [10−1]": 20}, "electron_density_of_states_mass_mₑ": 4.6, "effective_density_of_conduction_states_at_300_K_per_cm3": 2.5e+20, "conduction_bottom_at": "zone-boundary point k = (0, 1, 0.5)", "distance_to_the_next_conduction_band_of_its_spin_eV": 0.55, "distance_to_the_conduction_bottom_of_the_other_spin_eV": 1.87, "hole_mass_mₑ": 8.3, "hole_masses_by_direction_mₑ": {"at 7° from [10−1]": 3.6, "at 6° from [101]": 14, "along b": "over 50"}, "hole_density_of_states_mass_mₑ": 7.0, "effective_density_of_valence_states_at_300_K_per_cm3": 4.6e+20, "valence_top_at": "near k = (0, 0.39, 0.5)", "distance_to_the_next_valence_band_of_its_spin_eV": 0.03, "distance_to_the_valence_top_of_the_other_spin_eV": 0.41}, "structure": {"cell": {"a": 6.559, "b": 10.421, "c": 6.725, "beta": 94.49}, "sites": [["K", "2a", 0, 0, 0], ["Cu", "2b", 0, 0.6911, 0.5], ["V", "2b", 0, 0.3464, 0.5], ["Cl", "4c", 0.1227, 0.5282, 0.7059], ["Cl", "4c", 0.1657, 0.2123, 0.7306], ["Cl", "4c", 0.1914, 0.842, 0.6793]], "relaxed_in": "r²SCAN+U+rVV10 (U = 1 eV on V)", "starting_structure": "a calculated one from the Alexandria database"}, "ground_state": {"method": "r²SCAN+U+rVV10", "program": "dft", "energy_above_hull_meV_per_atom": 22, "magnetic_order": "ferrimagnetic", "kind_of_order_is_decided_in_this_method": false}, "notes_on_the_results": {"notes": ["Holes, whose edge lies at a point near k = (0, 0.39, 0.5): 3.63 mₑ at 7° from [10−1], 14.5 at 6° from [101] and 60 along b, with a harmonic mean of 8.31. Their density-of-states mass, that of one band with both spins which would hold as many carriers as all their valleys do, is 6.96 mₑ. At the edge's own wavevector, the next band of its spin lies 0.28 eV lower. Among the states within 0.1 eV of the edge, that vertical distance falls to about 0.03 eV. The other spin's edge lies about 0.41 eV lower.", "HSE06 puts the valence top at zone-boundary point k = (0.5, 0.5, −0.5), so the holes' masses may differ from these.", "The gap of these bands, 0.84 eV, is well under HSE06's, 2.48, but HSE06 can overstate the gaps of such compounds, so either may be the nearer.", "The remaining notes are on the crystal's structure and ground state.", "The crystal's relaxation began in space group P312 with 9 atoms in the primitive cell, and didn't keep that symmetry.", "The magnetic order is undecided, since the lowest states are too close to rank with confidence.", "The gap depends on the order: in r²SCAN+U+rVV10 and on the same k-points, another state, with opposed spins and no net moment, has a gap that is 0.10 eV wider.", "The crystal has moments on Cu, which has no U, and in our tests on such compounds the gap in r²SCAN+U+rVV10 was typically a third of HSE06's."], "on_the_method": {"known_error": "We have no test on magnets or on bands as narrow as its electrons' and holes', whose masses depend strongly on the functional and the U, and whose real carriers often hop as small polarons."}}, "run_times": {"this_property": ["r²SCAN+U+rVV10 single point with band energies, 5 runs (9 atoms, 192 k-points, spin-polarised): from 22 s (bands at 8 k-points) to 72 s (bands at 320 k-points) on 16 vCPUs (Intel Xeon), summing to 4.2 min.", "BoltzTraP2, band interpolation and Boltzmann transport (9 atoms, 5 bands, 330 irreducible k-points): 5 s on 4 vCPUs (AMD EPYC).", "Together these used 67 vCPU-minutes."]}}